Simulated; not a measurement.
{"formula": "Hf2ZrNi4Bi2Sb2", "space_group": "I-42m", "property": "spin–orbit splittings at the band edges", "method": {"name": "r²SCAN with spin–orbit coupling", "program": "dft", "known_error": "In our tests on 11 semiconductors with no atom heavier than tellurium, r²SCAN's split-off energies were typically 5% under the measured ones (in Carrier and Wei, arXiv:cond-mat/0403409), while its gaps are usually too narrow, and its spin splittings have had only one test against measurement (Sakano et al., arXiv:1205.3005)."}, "notes": ["The bands, and so the gap, were made self-consistent with spin–orbit coupling, with no atom moved.", "Coordinates of k are in the reciprocal axes of the conventional cell."], "caution": "The crystal's structure or ground state is in some doubt; see the notes after the results.", "values": {"r²SCAN_gap_without_the_coupling_eV": 0.69, "r²SCAN_gap_with_the_coupling_eV": 0.65, "valence_top_at": "near k = (0.04, 0.02, 0.02)", "conduction_bottom_at": "zone-boundary point k = (0, 0, 1)", "valence_split_off_energy_eV": 0.068, "valence_spin_splitting_meV": 32, "valence_spin_splitting_coefficient_α_eV_Å": 0.34, "conduction_spin_splitting_meV": 0, "conduction_spin_splitting_coefficient_α_eV_Å": "under 0.05"}, "structure": {"cell": {"a": 6.141, "c": 11.959}, "sites": [["Hf", "4d", 0, 0.5, 0.25], ["Zr", "2a", 0, 0, 0], ["Ni", "8i", 0.2365, 0.2365, 0.1266], ["Bi", "4e", 0, 0, 0.2692], ["Sb", "4c", 0, 0.5, 0]], "relaxed_in": "r²SCAN", "starting_structure": "a calculated one from the Open Quantum Materials Database"}, "ground_state": {"method": "r²SCAN", "program": "dft", "energy_above_hull_meV_per_atom": 17, "magnetic_order": "none"}, "notes_on_the_results": {"notes": ["Without the coupling, the valence edge at Γ has three levels within 101 meV. With it, the second pair of levels there lies 93 meV lower than the first, and the third 143 meV lower. That fits one threefold level which the crystal field has split, with a split-off energy of 68 meV, though the levels' orbitals weren't examined.", "Without the coupling, the conduction edge isn't a threefold level that lies clear of the other bands, so it gets no split-off energy.", "Spins at the valence edge: the band's two branches lie 32 meV apart. The edge lies 0.049 Å⁻¹ from Γ, where time reversal makes them meet, and 8.4 meV higher than the band there. Near Γ they part by 2αk, with a linear coefficient α of 0.34 eV Å across [0 0 1] and next to nothing along it. The spins turn the opposite way to k as k goes round the point, in Dresselhaus's pattern. Their component along any one axis makes up at most 50% of their squared length, with each direction of k weighted by its splitting squared. Rashba's pattern makes up 0% of the spins' squared length, with the same weights.", "Spins at the conduction edge: the band's two branches lie within 1 meV of each other. Near the zone-boundary point k = (0, 0, 1) they have no splitting that is linear in k, or one with a coefficient under 0.05 eV Å. The fit gives about 0.044, which is too small to be resolved here.", "The remaining notes are on the crystal's structure and ground state.", "Without spin–orbit coupling, a narrow gap in r²SCAN of a compound of Sb, Te, Hg or Tl can be too wide as well as too narrow."]}, "run_times": {"this_property": ["r²SCAN+SOC single point with band energies (11 atoms, 75 k-points, with a search for the band edges over many further k-points): 52 s on 16 vCPUs (AMD EPYC)."]}}